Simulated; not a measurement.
{"series": "A free film of non-polar orthorhombic (Pbcn) ZrO2 with (101) faces, 8 layers of cations thick, at its crystal's own lattice, with both faces ended alike", "what_changes": "the ending", "about": "These values are gathered from the members' own records, and the series may have further members that aren't given here. A pair of members is compared in the methods that have both. The methods disagree on it if two put it in opposite orders, each by more than any stated margin, and it's otherwise too close to tell if one is within that margin. Signs are counted likewise. A percentage is null where the mean size is within the margin. Agreement between methods doesn't show that they're right.", "quantities": [{"quantity": "the film's gap, in eV", "methods_and_checks": [{"for": ["bare"], "about": "Single points, in VASP unless another code is named, on r²SCAN+rVV10 structures that the learned potential PET-MAD searched, at 0 K with static nuclei. One-shot HSE06 is HSE06's energy and levels on r²SCAN+rVV10's orbitals, without self-consistency. The crystals' ionisation energies in HSE06, one-shot or self-consistent, against 9 from photoemission on oxides and GaN: 7% off on average (our mark is 10%), and 3 are too large in size; the changes between them are 71% off (mark 50%), and 24 of 27 go the right way. This missed our marks. A search with twice the effort, from another seed, found a lower form, by over 0.02 J/m², in 0 of 40 bare films that keep their phase. The largest gain was 0.00 J/m², or 0% of their mean surface energy. The records give the forms so found, but a film with no such start may have missed as much. One-shot gaps are wider than self-consistent ones by 10% in TiO2, 32% in CeO2, and within 5% of them in our other compounds that had both."}, {"for": ["2 × (H2O taken up) on each face", "3 × (H2O taken up) on each face"], "about": "Single points, in VASP unless another code is named, on r²SCAN+rVV10 structures that the learned potential PET-MAD searched, at 0 K with static nuclei. One-shot HSE06 is HSE06's energy and levels on r²SCAN+rVV10's orbitals, without self-consistency. The crystals' ionisation energies in HSE06, one-shot or self-consistent, against 9 from photoemission on oxides and GaN: 7% off on average (our mark is 10%), and 3 are too large in size; the changes between them are 71% off (mark 50%), and 24 of 27 go the right way. This missed our marks. A search with twice the effort, from another seed, found a lower form, by over 0.02 J/m², in 3 of 34 films with an ending or moved ions that keep their phase. The largest gain was 0.09 J/m², or 8% of their mean surface energy. The records give the forms so found, but a film with no such start may have missed as much. With hydrogen on the faces, the levels depend on which of several nearly tied arrangements is lowest. In 33 of our first 94 watered films with several forms, those within 0.1 eV of each other differed by over 0.5 eV in the vacuum's step, and by up to 1.9 eV, or 30% of an ionisation energy. One-shot gaps are wider than self-consistent ones by 10% in TiO2, 32% in CeO2, and within 5% of them in our other compounds that had both."}], "members": [{"member": "bare", "note": "It has left its phase, as it was cut. ZrO2's free Pbcn crystal isn't quite a minimum in r²SCAN+rVV10. A further search with PET-MAD did find a form that passes our marks. We set that aside, since its surface energy is well above like films'.", "r²SCAN+rVV10": 4.34, "one-shot HSE06": 5.54, "HSE06": 5.43}, {"member": "2 × (H2O taken up) on each face", "note": "A film that we count as having left this phase is 0.13 J/m² lower in r²SCAN+rVV10. ZrO2's free Pbcn crystal isn't quite a minimum in r²SCAN+rVV10. Any faces with which it leaves its phase are passed over, so its faces needn't be those that it has at other thicknesses.", "r²SCAN+rVV10": 4.69, "one-shot HSE06": 5.92}, {"member": "3 × (H2O taken up) on each face", "note": "ZrO2's free Pbcn crystal isn't quite a minimum in r²SCAN+rVV10. ", "r²SCAN+rVV10": 4.85, "one-shot HSE06": 6.07}], "agreement": {"margin": 0.05, "all methods": {"on_each_member's_sign": {"agree": 3, "disagree": 0}, "on_each_pair's_order": {"agree": 3, "disagree": 0}}, "one-shot HSE06 against r²SCAN+rVV10": {"on_each_member's_sign": {"agree": 3, "disagree": 0}, "on_each_pair's_order": {"agree": 3, "disagree": 0}, "mean_difference": 1.22, "mean_absolute_difference_as_percent_of_the_mean_size": 26.3, "mean_absolute_difference_in_changes_between_members_as_percent_of_their_mean_size": 5.9}}}, {"quantity": "the crystal's ionisation energy through the film's faces, as their mean, in eV", "methods_and_checks": [{"for": ["bare"], "about": "Single points, in VASP unless another code is named, on r²SCAN+rVV10 structures that the learned potential PET-MAD searched, at 0 K with static nuclei. One-shot HSE06 is HSE06's energy and levels on r²SCAN+rVV10's orbitals, without self-consistency. The crystals' ionisation energies in HSE06, one-shot or self-consistent, against 9 from photoemission on oxides and GaN: 7% off on average (our mark is 10%), and 3 are too large in size; the changes between them are 71% off (mark 50%), and 24 of 27 go the right way. This missed our marks. A search with twice the effort, from another seed, found a lower form, by over 0.02 J/m², in 0 of 40 bare films that keep their phase. The largest gain was 0.00 J/m², or 0% of their mean surface energy. The records give the forms so found, but a film with no such start may have missed as much. One-shot gaps are wider than self-consistent ones by 10% in TiO2, 32% in CeO2, and within 5% of them in our other compounds that had both."}, {"for": ["2 × (H2O taken up) on each face", "3 × (H2O taken up) on each face"], "about": "Single points, in VASP unless another code is named, on r²SCAN+rVV10 structures that the learned potential PET-MAD searched, at 0 K with static nuclei. One-shot HSE06 is HSE06's energy and levels on r²SCAN+rVV10's orbitals, without self-consistency. The crystals' ionisation energies in HSE06, one-shot or self-consistent, against 9 from photoemission on oxides and GaN: 7% off on average (our mark is 10%), and 3 are too large in size; the changes between them are 71% off (mark 50%), and 24 of 27 go the right way. This missed our marks. A search with twice the effort, from another seed, found a lower form, by over 0.02 J/m², in 3 of 34 films with an ending or moved ions that keep their phase. The largest gain was 0.09 J/m², or 8% of their mean surface energy. The records give the forms so found, but a film with no such start may have missed as much. With hydrogen on the faces, the levels depend on which of several nearly tied arrangements is lowest. In 33 of our first 94 watered films with several forms, those within 0.1 eV of each other differed by over 0.5 eV in the vacuum's step, and by up to 1.9 eV, or 30% of an ionisation energy. One-shot gaps are wider than self-consistent ones by 10% in TiO2, 32% in CeO2, and within 5% of them in our other compounds that had both."}], "members": [{"member": "bare", "note": "It has left its phase, as it was cut. ZrO2's free Pbcn crystal isn't quite a minimum in r²SCAN+rVV10. A further search with PET-MAD did find a form that passes our marks. We set that aside, since its surface energy is well above like films'."}, {"member": "2 × (H2O taken up) on each face", "note": "A film that we count as having left this phase is 0.13 J/m² lower in r²SCAN+rVV10. ZrO2's free Pbcn crystal isn't quite a minimum in r²SCAN+rVV10. Any faces with which it leaves its phase are passed over, so its faces needn't be those that it has at other thicknesses.", "r²SCAN+rVV10": 7.01, "one-shot HSE06": 7.76}, {"member": "3 × (H2O taken up) on each face", "note": "ZrO2's free Pbcn crystal isn't quite a minimum in r²SCAN+rVV10. ", "r²SCAN+rVV10": 6.62, "one-shot HSE06": 7.36}], "agreement": {"margin": 0.05, "one-shot HSE06 against r²SCAN+rVV10": {"on_each_member's_sign": {"agree": 2, "disagree": 0}, "on_each_pair's_order": {"agree": 1, "disagree": 0}, "mean_difference": 0.745, "mean_absolute_difference_as_percent_of_the_mean_size": 10.9, "mean_absolute_difference_in_changes_between_members_as_percent_of_their_mean_size": 2.6}}}, {"quantity": "the mean surface stress, in N/m", "methods_and_checks": [{"for": ["bare"], "about": "Single points, in VASP unless another code is named, on r²SCAN+rVV10 structures that the learned potential PET-MAD searched, at 0 K with static nuclei. One-shot HSE06 is HSE06's energy and levels on r²SCAN+rVV10's orbitals, without self-consistency. It hasn't been checked against measurements. A search with twice the effort, from another seed, found a lower form, by over 0.02 J/m², in 0 of 40 bare films that keep their phase. The largest gain was 0.00 J/m², or 0% of their mean surface energy. The records give the forms so found, but a film with no such start may have missed as much."}, {"for": ["2 × (H2O taken up) on each face", "3 × (H2O taken up) on each face"], "about": "Single points, in VASP unless another code is named, on r²SCAN+rVV10 structures that the learned potential PET-MAD searched, at 0 K with static nuclei. One-shot HSE06 is HSE06's energy and levels on r²SCAN+rVV10's orbitals, without self-consistency. It hasn't been checked against measurements. A search with twice the effort, from another seed, found a lower form, by over 0.02 J/m², in 3 of 34 films with an ending or moved ions that keep their phase. The largest gain was 0.09 J/m², or 8% of their mean surface energy. The records give the forms so found, but a film with no such start may have missed as much."}], "members": [{"member": "bare", "note": "It has left its phase, as it was cut. ZrO2's free Pbcn crystal isn't quite a minimum in r²SCAN+rVV10. A further search with PET-MAD did find a form that passes our marks. We set that aside, since its surface energy is well above like films'."}, {"member": "2 × (H2O taken up) on each face", "note": "A film that we count as having left this phase is 0.13 J/m² lower in r²SCAN+rVV10. ZrO2's free Pbcn crystal isn't quite a minimum in r²SCAN+rVV10. Any faces with which it leaves its phase are passed over, so its faces needn't be those that it has at other thicknesses.", "r²SCAN+rVV10": 3.32}, {"member": "3 × (H2O taken up) on each face", "note": "ZrO2's free Pbcn crystal isn't quite a minimum in r²SCAN+rVV10. ", "r²SCAN+rVV10": 2.19}]}, {"quantity": "the mean surface energy of its two faces, against free H2O at 0 K, in J/m²", "methods_and_checks": ["Single points, in VASP unless another code is named, on r²SCAN+rVV10 structures that the learned potential PET-MAD searched, at 0 K with static nuclei. One-shot HSE06 is HSE06's energy and levels on r²SCAN+rVV10's orbitals, without self-consistency. r²SCAN+rVV10's adsorption energies of water, with no vibrations, against 10 heats measured on oxides' powders: 39% off on average (our mark is 25%), and 10 are too large in size; the changes between them are 59% off (mark 50%), and 26 of 33 go the right way. This missed our marks. r²SCAN+rVV10's adsorption energies of water and ammonia, with no vibrations, against 6 from thermal desorption off single faces of TiO2 and MgO: 24% off on average (our mark is 25%), and 5 are too large in size; the changes between them are 40% off (mark 50%), and 6 of 6 go the right way. This met our marks. r²SCAN+rVV10's surface energies with water, against 7 measured on powders: 62% off on average (our mark is 25%), and 0 are too large in size; the changes between them are 92% off (mark 50%), and 13 of 17 go the right way. This missed our marks. A search with twice the effort, from another seed, found a lower form, by over 0.02 J/m², in 3 of 34 films with an ending or moved ions that keep their phase. The largest gain was 0.09 J/m², or 8% of their mean surface energy. The records give the forms so found, but a film with no such start may have missed as much."], "members": [{"member": "2 × (H2O taken up) on each face", "note": "A film that we count as having left this phase is 0.13 J/m² lower in r²SCAN+rVV10. ZrO2's free Pbcn crystal isn't quite a minimum in r²SCAN+rVV10. Any faces with which it leaves its phase are passed over, so its faces needn't be those that it has at other thicknesses.", "r²SCAN+rVV10": 0.277, "r²SCAN": 0.186, "PBEsol": 0.148, "LDA": 0.065, "one-shot HSE06": 0.255}, {"member": "3 × (H2O taken up) on each face", "note": "ZrO2's free Pbcn crystal isn't quite a minimum in r²SCAN+rVV10. ", "r²SCAN+rVV10": -0.137, "r²SCAN": -0.164, "PBEsol": -0.225, "LDA": -0.489, "one-shot HSE06": -0.017}], "agreement": {"margin": 0.02, "all methods": {"on_each_member's_sign": {"agree": 1, "disagree": 0, "too_close_to_tell": 1}, "on_each_pair's_order": {"agree": 1, "disagree": 0}}, "r²SCAN against r²SCAN+rVV10": {"on_each_member's_sign": {"agree": 2, "disagree": 0}, "on_each_pair's_order": {"agree": 1, "disagree": 0}, "mean_difference": -0.059, "mean_absolute_difference_as_percent_of_the_mean_size": 28.5, "mean_absolute_difference_in_changes_between_members_as_percent_of_their_mean_size": 15.5}, "PBEsol against r²SCAN+rVV10": {"on_each_member's_sign": {"agree": 2, "disagree": 0}, "on_each_pair's_order": {"agree": 1, "disagree": 0}, "mean_difference": -0.109, "mean_absolute_difference_as_percent_of_the_mean_size": 52.4, "mean_absolute_difference_in_changes_between_members_as_percent_of_their_mean_size": 9.9}, "LDA against r²SCAN+rVV10": {"on_each_member's_sign": {"agree": 2, "disagree": 0}, "on_each_pair's_order": {"agree": 1, "disagree": 0}, "mean_difference": -0.282, "mean_absolute_difference_as_percent_of_the_mean_size": 136.2, "mean_absolute_difference_in_changes_between_members_as_percent_of_their_mean_size": 33.8}, "one-shot HSE06 against r²SCAN+rVV10": {"on_each_member's_sign": {"agree": 1, "disagree": 0, "too_close_to_tell": 1}, "on_each_pair's_order": {"agree": 1, "disagree": 0}, "mean_difference": 0.049, "mean_absolute_difference_as_percent_of_the_mean_size": 34.3, "mean_absolute_difference_in_changes_between_members_as_percent_of_their_mean_size": 34.3}}}, {"quantity": "the film's energy over the compound's usual crystal, against free H2O at 0 K, in meV per cation", "methods_and_checks": ["Single points, in VASP unless another code is named, on r²SCAN+rVV10 structures that the learned potential PET-MAD searched, at 0 K with static nuclei. One-shot HSE06 is HSE06's energy and levels on r²SCAN+rVV10's orbitals, without self-consistency. r²SCAN+rVV10's adsorption energies of water, with no vibrations, against 10 heats measured on oxides' powders: 39% off on average (our mark is 25%), and 10 are too large in size; the changes between them are 59% off (mark 50%), and 26 of 33 go the right way. This missed our marks. r²SCAN+rVV10's adsorption energies of water and ammonia, with no vibrations, against 6 from thermal desorption off single faces of TiO2 and MgO: 24% off on average (our mark is 25%), and 5 are too large in size; the changes between them are 40% off (mark 50%), and 6 of 6 go the right way. This met our marks. r²SCAN+rVV10's surface energies with water, against 7 measured on powders: 62% off on average (our mark is 25%), and 0 are too large in size; the changes between them are 92% off (mark 50%), and 13 of 17 go the right way. This missed our marks. A search with twice the effort, from another seed, found a lower form, by over 0.02 J/m², in 3 of 34 films with an ending or moved ions that keep their phase. The largest gain was 0.09 J/m², or 8% of their mean surface energy. The records give the forms so found, but a film with no such start may have missed as much."], "members": [{"member": "2 × (H2O taken up) on each face", "note": "A film that we count as having left this phase is 0.13 J/m² lower in r²SCAN+rVV10. ZrO2's free Pbcn crystal isn't quite a minimum in r²SCAN+rVV10. Any faces with which it leaves its phase are passed over, so its faces needn't be those that it has at other thicknesses.", "r²SCAN+rVV10": 230.3, "r²SCAN": 184.7, "PBEsol": 206.4, "LDA": 218.8, "one-shot HSE06": 189.3}, {"member": "3 × (H2O taken up) on each face", "note": "ZrO2's free Pbcn crystal isn't quite a minimum in r²SCAN+rVV10. ", "r²SCAN+rVV10": 99.2, "r²SCAN": 73.9, "PBEsol": 88.5, "LDA": 43.4, "one-shot HSE06": 103.1}], "agreement": {"margin": 3.0, "all methods": {"on_each_member's_sign": {"agree": 2, "disagree": 0}, "on_each_pair's_order": {"agree": 1, "disagree": 0}}, "r²SCAN against r²SCAN+rVV10": {"on_each_member's_sign": {"agree": 2, "disagree": 0}, "on_each_pair's_order": {"agree": 1, "disagree": 0}, "mean_difference": -35.5, "mean_absolute_difference_as_percent_of_the_mean_size": 21.5, "mean_absolute_difference_in_changes_between_members_as_percent_of_their_mean_size": 15.5}, "PBEsol against r²SCAN+rVV10": {"on_each_member's_sign": {"agree": 2, "disagree": 0}, "on_each_pair's_order": {"agree": 1, "disagree": 0}, "mean_difference": -17.3, "mean_absolute_difference_as_percent_of_the_mean_size": 10.5, "mean_absolute_difference_in_changes_between_members_as_percent_of_their_mean_size": 10.1}, "LDA against r²SCAN+rVV10": {"on_each_member's_sign": {"agree": 2, "disagree": 0}, "on_each_pair's_order": {"agree": 1, "disagree": 0}, "mean_difference": -33.7, "mean_absolute_difference_as_percent_of_the_mean_size": 20.4, "mean_absolute_difference_in_changes_between_members_as_percent_of_their_mean_size": 33.8}, "one-shot HSE06 against r²SCAN+rVV10": {"on_each_member's_sign": {"agree": 2, "disagree": 0}, "on_each_pair's_order": {"agree": 1, "disagree": 0}, "mean_difference": -18.6, "mean_absolute_difference_as_percent_of_the_mean_size": 13.6, "mean_absolute_difference_in_changes_between_members_as_percent_of_their_mean_size": 34.2}}}]}